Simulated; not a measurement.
{"formula": "NiGa2O4", "space_group": "R3m", "property": "relaxed structure and formation energy", "method": {"name": "r²SCAN+U (U = 2.4 eV on Ni)", "program": "dft", "known_error": "On oxides and halides with a U in our tests, it missed measured formation enthalpies by 0.03 eV per atom and volumes by 1% on average. Its competing phases and elements may have used one too. Put on one zero, their energies agreed within 0.13 meV per atom in nine of ten, but about one magnetic run in fifty ended in another state."}, "notes": ["A learned potential took the relaxation's first steps, and DFT finished it. No distortion of lower symmetry was looked for, except any that an order of spins or orbitals brings, so the crystal may be unstable against one.", "The hull is built from a list of measured and predicted phases of these elements, in the same method. Most of those were relaxed by a learned potential and then loosely by DFT, which in a few left the potential's cell as it was.", "The energies of the metals with a U, and of O₂, F₂ and Cl₂, each have a shift that is fitted to measured formation enthalpies.", "A label such as Ni1 counts that element's sites, in the structure's order.", "The formation energy is relative to Ni's fitted energy, α-Ga and O₂'s fitted energy.", "The relaxed crystal is itself among the listed phases, one from the Materials Project.", "Its gap is called direct or indirect in the zone of the magnetic cell, which is twice as large as the crystal's primitive cell and folds its bands.", "In our tests on oxides of divalent Mn or Ni, the gap in r²SCAN with a U was mostly too narrow, by up to 1.8 eV.", "r²SCAN+U can choose the wrong magnetic order, or give one to a crystal that really has none."], "caution": "Some of these results are doubtful; see the notes after them.", "structure": {"cell": {"a": 5.861, "c": 14.45}, "sites": [["Ni", "3a", 0, 0, 0], ["Ni", "3a", 0, 0, 0.3737], ["Ga", "3a", 0, 0, 0.6184], ["Ga", "9b", 0.1693, 0.8307, 0.83], ["O", "3a", 0, 0, 0.2366], ["O", "3a", 0, 0, 0.7524], ["O", "9b", 0.1551, 0.8449, 0.0893], ["O", "9b", 0.1754, 0.8246, 0.5753]], "relaxed_in": "r²SCAN+U (U = 2.4 eV on Ni)", "before_relaxation": {"source": "a calculated one from the Alexandria database", "space_group": "R3m", "cell": {"a": 5.936, "c": 14.623}, "sites": [["Ni", "3a", 0, 0, 0], ["Ni", "3a", 0, 0, 0.3744], ["Ga", "3a", 0, 0, 0.6185], ["Ga", "9b", 0.1698, 0.8302, 0.8302], ["O", "3a", 0, 0, 0.2377], ["O", "3a", 0, 0, 0.7528], ["O", "9b", 0.1552, 0.8448, 0.0896], ["O", "9b", 0.1758, 0.8242, 0.5762]]}}, "values": {"formation_energy_eV_per_atom": -1.886, "energy_above_hull_meV_per_atom": 65, "band_gap_eV": 1.91, "gap_is_direct": false, "least_direct_gap_eV": 2.04, "density_g_per_cm3": 6.08, "volume_Å3_per_atom": 10.23, "magnetic_order": "antiferromagnetic", "kind_of_order_is_decided_in_this_method": true, "net_moment_μB_per_formula_unit": 0.0, "dimensions_of_bonding": 3, "is_polar": true, "nearest_neighbours_Å": {"Ga–O": 1.89, "Ni–O": 1.94}, "neighbours": {"Ni1": "6 O (3 at 2.04 and 3 at 2.08 Å) [NiO₆ octahedron, angles 84 to 96°]", "Ni2": "4 O (3 at 1.94 and 1 at 1.98 Å) [NiO₄ tetrahedron]", "Ga1": "4 O (3 at 1.89 and 1 at 1.94 Å) [GaO₄ tetrahedron]", "Ga2": "6 O at 1.94 to 2.05 Å [GaO₆ octahedron, angles 85 to 95°]", "O1 and O4": "3 Ga at 1.89 to 2.01 Å and 1 Ni at 1.98 to 2.08 Å", "O2": "4 Ga (1 at 1.94 and 3 at 2.05 Å)", "O3": "2 Ni at 1.94 and 2.04 Å and 2 Ga at 1.94 Å"}, "shortest_distances_of_other_pairs_Å": {"Ga–Ga": 2.88, "Ni–Ga": 2.89, "Ni–Ni": 3.43}, "lowest_mixture_of_other_formulas": [{"formula": "Ga2O3", "space_group": "C2/m", "share_of_atoms": 0.714, "formation_energy_eV_per_atom": -2.176, "structure_is_from": "the Materials Project"}, {"formula": "NiO", "space_group": "Fm-3m", "share_of_atoms": 0.286, "formation_energy_eV_per_atom": -1.234, "structure_is_from": "the Materials Project"}], "energy_above_that_mixture_meV_per_atom": 21}, "measured": ["Measured on NiGa2O4 (alloy, Fd-3m): band gap 3.8 eV (film, spectroscopic ellipsometry)."], "notes_on_the_results": {"notes": ["Through its 6 O, Ni1 shares edges with 6 Ga, and corners with 3 Ni (Ni–O–Ni 119°) and 3 Ga. Through its 4 O, Ni2 shares corners with 3 Ni (Ni–O–Ni 119°) and 9 Ga. Through its 4 O, Ga1 shares corners with 3 Ni and 9 Ga (Ga–O–Ga 122 to 123°). Through its 6 O, Ga2 shares edges with 2 Ni and 4 Ga, and corners with 3 Ni and 3 Ga (Ga–O–Ga 122 to 123°).", "The crystal lies 65 meV per atom above another structure of this formula, one from OQMD in space group P4_122. That structure has a formation energy of −1.951 eV per atom and 10.1 Å³ per atom, and is listed with 28 atoms in its primitive cell. On its own mesh of k-points, that structure's gap is 2.3 eV in r²SCAN+U (a full calculation may find another magnetic order, and a gap that differs by about 1 eV).", "Occupations of the d shells' natural orbitals, out of 1 for each spin, with U = 2.4 eV on Ni: Ni1, majority 1.00 × 3, 0.99 × 2 and minority 1.00 × 2, 0.99, 0.15 × 2; Ni2, majority 1.00 × 2, 0.99 × 3 and minority 1.00 × 2, 0.99, 0.12 × 2.", "The electrons with a U may settle in several states, and this is the lowest that a search found in this cell."]}, "run_times": {"relaxation_and_ground_state": ["The learned potential PET-OMat, first guess at the structure, which DFT may not use (14 atoms): 8 s on 4 vCPUs (Intel Xeon).", "r²SCAN+U single point, 10 runs: from 9 s (14 atoms, 4×4×4 k-mesh, spin-polarised, light settings) to 43 s (14 atoms, 320 k-points, spin-polarised) on 4 vCPUs (AMD EPYC), summing to 2.9 min.", "r²SCAN+U single point, 6 runs (spin-polarised): from 12 s (28 atoms, 32 k-points, light settings) to 24 s (28 atoms, 200 k-points) on 16 vCPUs (AMD EPYC), summing to 93 s.", "r²SCAN+U search for the lowest filling of the orbitals, 2 runs (16 k-points, spin-polarised, light settings): 14 s (28 atoms) and 28 s (14 atoms) on 4 vCPUs (AMD EPYC).", "r²SCAN+U relaxation, 2 runs (14 atoms, 4×4×4 k-mesh, spin-polarised): 17 s (5 steps) and 19 s (6 steps) on 4 vCPUs (AMD EPYC).", "r²SCAN+U relaxation (28 atoms, 32 k-points, spin-polarised, 5 steps): 21 s on 16 vCPUs (AMD EPYC).", "r²SCAN+U single point with band energies, 3 runs (28 atoms, 200 k-points, spin-polarised): from 24 s (bands at 15 k-points) to 36 s (bands at 40 k-points) on 16 vCPUs (AMD EPYC), summing to 85 s.", "Together these used 71 vCPU-minutes."]}}